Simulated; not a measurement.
{"formula": "FeF2", "space_group": "C2/m", "property": "refractive index and optical absorption", "method": {"name": "r²SCAN+U by independent particles, moved to HSE06's gap, without excitons, local fields, phonons or spin–orbit coupling", "program": "dft", "known_error": "We have no test on magnets, and in our tests on 54 other crystals with direct gaps over 1.2 eV, it missed the refractive index measured below the gap by 3% on average."}, "notes": ["In a magnet one shift for all transitions is crude, and those within an ion's own shell, which colour many such crystals, are missing.", "The onsets share the error of HSE06's gap. In our tests on 44 magnetic insulators of 3d metals, HSE06 missed the measured gap, mostly an edge of absorption, by 0.7 eV on average, and was usually too wide.", "The remaining notes are on the crystal's structure and ground state.", "In our tests on five chlorides and bromides, the gap in r²SCAN with a U was up to 1.5 eV too narrow. We have tested no fluoride, whose gap may be several eV too narrow.", "r²SCAN+U can choose the wrong magnetic order, or give one to a crystal that really has none."], "caution": "Some of these results are doubtful; see the notes after them.", "values": {"refractive_index_at_long_wavelengths": 1.53, "electronic_permittivity": 2.34, "refractive_index_at_589_nm": 1.54, "refractive_index_at_589_nm_by_polarisation": {"nearly perpendicular to the ab plane": 1.53, "along b": 1.55, "at 6° from a": 1.55}, "birefringence_at_long_wavelengths": 0.019, "birefringence_at_589_nm": 0.02, "abbe_number": 57, "onset_of_direct_absorption_at_1_per_μm_eV": 4.75, "onset_above_band_gap_eV": 1.24, "onset_of_direct_absorption_at_10_per_μm_eV": 7.32, "direct_absorption_at_589_nm_per_μm": 0, "efficiency_of_an_ideal_solar_cell_0.5_μm_thick_by_direct_absorption_percent": 0.0}, "measured": ["Measured on FeF2 (P42/mnm): refractive index 1.524 (at 589 nm, greatest principal value).", "Measured on FeF2 (tetragonal, P42/mnm): refractive index 1.514 (single crystal, at 589 nm, in the basal plane, 298 K).", "Measured on FeF2 (tetragonal, P42/mnm): refractive index 1.524 (single crystal, at 589 nm, along c, 298 K)."], "structure": {"cell": {"a": 14.701, "b": 3.327, "c": 4.701, "beta": 95.23}, "sites": [["Fe", "2a", 0, 0, 0], ["Fe", "4i", 0.3405, 0, 0.4551], ["F", "4i", 0.0912, 0, 0.3408], ["F", "4i", 0.2378, 0, 0.7141], ["F", "4i", 0.4311, 0, 0.1647]], "relaxed_in": "r²SCAN+U (U = 2.5 eV on Fe)", "starting_structure": "a calculated one from the Alexandria database"}, "ground_state": {"method": "r²SCAN+U", "program": "dft", "energy_above_hull_meV_per_atom": 39, "magnetic_order": "ferrimagnetic"}, "notes_on_the_results": {"notes": ["Every transition is moved up by 0.70 eV, which makes the least direct gap 3.78 eV, as in HSE06. The band gap in HSE06 is 3.51 eV, and without a phonon or the flip of a spin nothing is absorbed between the two.", "The transition across r²SCAN+U's least direct gap, at Γ, is forbidden or nearly so: its Kane energy 2|p|²/m is under 0.01 eV. No transition at that point up to 3.0 eV higher has a mean Kane energy of 1 eV.", "Direct absorption that is under 1 per μm, but can still matter in a thick piece, begins at the least direct gap of 3.78 eV.", "Some polarisation reaches 1 per μm at 4.22 eV, but from 5.25 to 5.89 eV none does, and only at 5.96 eV do they all. The first polarisation lies along b and the last at 38° from a, 90° apart. In between, the strongest absorption falls back to 0.33 per μm, at 5.45 eV.", "Up to 11 eV, the mean ε₂, smoothed by 0.1 eV, has peaks of 0.15 at 5.0 eV, 1.8 at 9.1 eV and 2.1 at 10.1 eV.", "A weaker band lies below the main absorption, and the onset at 1 per μm may be either's.", "The remaining notes are on the crystal's structure and ground state.", "The crystal lies 39 meV per atom above another structure of this formula, a measured one (COD 9007536) in space group P4_2/mnm."]}, "run_times": {"this_property": ["HSE06 single point with band energies (9 atoms, 64 k-points, bands at 4 k-points, spin-polarised): 31 s on 16 vCPUs (AMD EPYC).", "r²SCAN+U single point with independent-particle optics (9 atoms, 336 k-points, 84-point k-mesh for the optics, 88 bands, k·p interpolation between the k-points, spin-polarised): 27 s on 16 vCPUs (AMD EPYC).", "r²SCAN+U single point with independent-particle optics (9 atoms, 336 k-points, 1 k-point for the optics, 30 empty bands, spin-polarised): 52 s on 16 vCPUs (AMD EPYC).", "Together these used 29 vCPU-minutes."]}}